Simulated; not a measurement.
{"formula": "CsGeB3O7", "space_group": "Pna2_1", "property": "relaxed structure and ground state", "method": {"name": "SCAN", "program": "VASP 6.6.1", "in_general": "The crystal is relaxed with density functional theory in VASP, a plane-wave PAW code, using SCAN, a meta-GGA functional, with spin. DFT starts from a learned potential's guess (PET-MAD or PET-OMat) where that lies near the starting structure, and from the starting structure too where the guess goes far. A few collinear magnetic orders are tried wherever a moment survives, and the relaxation keeps the starting symmetry unless such an order lowers it. All this is at 0 K, for perfectly ordered crystals, without zero-point energy, spin–orbit coupling, a Hubbard U or long-range dispersion forces. VASP gives the energies, forces and stresses, and our own optimiser moves the atoms and the cell, with the stress corrected for the finite cutoff."}, "values": {"volume_Å3_per_atom": 13.67, "density_g_per_cm3": 3.54, "formation_energy_eV_per_atom": -2.414, "band_gap_eV": 5.38, "least_direct_gap_eV": 5.38, "magnetic_order": "none"}, "structure": {"cell": {"a": 9.573, "b": 9.792, "c": 7.002}, "sites": [["Cs", "4a", 0.0033, 0.1712, 0], ["Ge", "4a", 0.2275, 0.3892, 0.4878], ["B", "4a", 0.0403, 0.7187, 0.953], ["B", "4a", 0.1511, 0.5651, 0.1924], ["B", "4a", 0.173, 0.5091, 0.8618], ["O", "4a", 0.0733, 0.6748, 0.1479], ["O", "4a", 0.092, 0.6156, 0.8131], ["O", "4a", 0.1037, 0.8518, 0.9139], ["O", "4a", 0.11, 0.2607, 0.4304], ["O", "4a", 0.1848, 0.5473, 0.3809], ["O", "4a", 0.1997, 0.4771, 0.0532], ["O", "4a", 0.2363, 0.4221, 0.7359]], "relaxed_in": "SCAN", "starting_structure": "a measured one from the Crystallography Open Database", "before_relaxation": {"space_group": "Pna2_1", "cell": {"a": 9.542, "b": 9.823, "c": 7.009}, "sites": [["Cs", "4a", 0.0035, 0.173, 0], ["Ge", "4a", 0.2301, 0.3904, 0.4883], ["B", "4a", 0.0394, 0.7178, 0.9548], ["B", "4a", 0.1524, 0.5646, 0.1914], ["B", "4a", 0.1749, 0.5109, 0.8611], ["O", "4a", 0.0742, 0.6744, 0.1482], ["O", "4a", 0.0919, 0.6163, 0.8131], ["O", "4a", 0.1014, 0.8522, 0.9145], ["O", "4a", 0.1125, 0.2635, 0.432], ["O", "4a", 0.1875, 0.5469, 0.3796], ["O", "4a", 0.2008, 0.4781, 0.0514], ["O", "4a", 0.2386, 0.4247, 0.7342]]}}, "measured": ["Measured at an unlisted temperature: a = 9.542 Å, b = 9.823 Å and c = 7.009 Å (Kong et al., Inorganic Chemistry, 2008; COD 4306484). The relaxed volume is 0.1% smaller. In the measured cell, the relaxed fractional coordinates put every atom within 0.04 Å of its measured place."], "notes_on_the_results": {"notes": ["Relaxed CsGeB₃O₇: space group Pna2_1, 48 atoms in the primitive cell, 13.67 Å³ per atom, 3.54 g/cm³", "Neighbours: Cs has 12 O at 2.98 to 3.86 Å and 1 Ge at 3.78 Å [2 more O at 4.21 to 4.24 Å]. Ge has 4 O (1 at 1.73, 1 at 1.74 and 2 at 1.77 Å) [GeO₄ tetrahedron, angles 106 to 113°]. B1 has 4 O (3 at 1.46 and 1 at 1.49 Å). B2 and B3 have 3 O at 1.34 to 1.40 Å. O1 and O2 have 2 B at 1.34 to 1.49 Å (123 to 125° apart) and 1 Cs at 2.98 to 3.16 Å. O3 and O5 have 1 B at 1.37 to 1.46 Å, 1 Ge at 1.74 to 1.77 Å (B–O–Ge 121 to 125°) and 2 Cs at 3.08 to 3.40 Å. O4 has 1 B at 1.46 Å, 1 Ge at 1.73 Å (B–O–Ge 121°) and 1 Cs at 3.30 Å. O6 has 2 B at 1.38 and 1.40 Å (118° apart) and 2 Cs at 3.27 and 3.56 Å. O7 has 1 B at 1.37 Å, 1 Ge at 1.77 Å (B–O–Ge 137°) and 3 Cs (1 at 3.28, 1 at 3.80 and 1 at 3.86 Å). The shortest Cs–B distance is 3.38 Å.", "Formation energy: −2.414 eV per atom, from bcc Cs (space group Im-3m), Ge (space group Fd-3m), α-rhombohedral B (space group R-3m) and O₂ molecules.", "Magnetism: no moments survive from a start with parallel spins.", "Band gap (SCAN): 5.38 eV, direct, at Γ."]}, "run_times": {"this_calculation": ["The learned potential PET-MAD, first guess at the structure, which DFT may not use (48 atoms): 22 s on 4 vCPUs (AMD EPYC).", "VASP, SCAN single point, 2 runs (48 atoms): 11 min (12 k-points, spin-polarised, light settings) and 17 min (54 k-points) on 16 vCPUs.", "The learned potential PET-OMat, finite-difference Hessian to precondition DFT's relaxation (48 atoms): 19 s on 4 vCPUs (AMD EPYC).", "VASP, SCAN relaxation (48 atoms, 12 k-points, 4 steps): 36 min on 16 vCPUs (AMD EPYC).", "VASP, SCAN single point with band energies (48 atoms, 16 k-points, bands at 51 k-points): 35 min on 16 vCPUs (Intel Xeon).", "Together these used 26 vCPU-hours."]}}